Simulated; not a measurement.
{"formula": "V5MoCr6", "space_group": "Cmmm", "property": "Bader charges", "method": {"name": "r²SCAN, with Bader's analysis of the density", "program": "our DFT code", "known_error": "In our tests on over 100 crystals, our DFT code's and VASP's mean charges of an element differed by 0.01 e in the median, and by about 0.3 e at most, in perchlorates, where our DFT code's match a calculation with all the electrons."}, "notes": ["Sites are numbered by element in the order of the structure's list, and are given only where an element's atoms differ by 0.05 e or more.", "A Bader charge is not an oxidation state: in a salt it's usually smaller, and in an alloy it also counts how the atoms share the space.", "Our own script averages the atoms' charges, and gives any maximum of the density on a bond between two like atoms of a non-metal or metalloid to those atoms.", "Electrons between the atoms, as in an electride, count as an atom's unless the density has a maximum there.", "The remaining notes are on the crystal's structure and ground state.", "r²SCAN puts the magnetic metals Cr, Fe and Co too low in energy beside many of their compounds, so one that has been made can seem unstable, most of all where that element is among its competing phases.", "r²SCAN can give a metal moments that are too large, or that the real one lacks, and can choose the wrong order."], "values": {"mean_charges_e": {"V": 0.5, "Mo": -0.56, "Cr": -0.32}, "charges_of_unlike_sites_e": {"V1": 0.52, "V2": 0.46, "V3": 0.52, "Cr1": -0.26, "Cr2": -0.35}, "mean_basin_volumes_Å3": {"V": 11.4, "Mo": 17.1, "Cr": 13.5}}, "structure": {"cell": {"a": 4.181, "b": 12.54, "c": 5.915}, "sites": [["V", "2a", 0, 0, 0], ["V", "4i", 0, 0.3331, 0], ["V", "4j", 0, 0.3301, 0.5], ["Mo", "2d", 0, 0, 0.5], ["Cr", "4l", 0, 0.5, 0.2487], ["Cr", "8n", 0, 0.1671, 0.2485]], "relaxed_in": "r²SCAN", "starting_structure": "a calculated one from the Alexandria database"}, "ground_state": {"method": "r²SCAN", "program": "our DFT code", "energy_above_hull_meV_per_atom": 66, "magnetic_order": "ferrimagnetic"}, "run_times": {"this_property": ["Our DFT code, r²SCAN single point with Bader charges (12 atoms, 560 k-points, spin-polarised): 47 s on 16 vCPUs (AMD EPYC)."]}}